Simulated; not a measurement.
{"formula": "Al2TiBr8", "space_group": "Pnnm", "property": "a calculation that gave no result", "of": {"calculation": "magnetocrystalline anisotropy", "settings": {"functional": "r2SCAN", "self-consistent": false}}, "method": {"name": "magnetocrystalline anisotropy, for the crystal as relaxed in r²SCAN+U+rVV10 (U = 1.4 eV on Ti)", "program": "dft"}, "notes": ["The remaining notes are on the crystal's structure and ground state.", "In our tests on five chlorides and bromides, the gap in r²SCAN with a U was up to 1.5 eV too narrow.", "r²SCAN+U+rVV10 can choose the wrong magnetic order, or give one to a crystal that really has none."], "structure": {"cell": {"a": 6.307, "b": 13.264, "c": 8.048}, "sites": [["Al", "4g", 0.3974, 0.1786, 0], ["Ti", "2a", 0, 0, 0], ["Br", "4g", 0.2323, 0.8247, 0], ["Br", "4g", 0.2803, 0.3398, 0], ["Br", "8h", 0.2376, 0.5874, 0.2747]], "relaxed_in": "r²SCAN+U+rVV10 (U = 1.4 eV on Ti)", "starting_structure": "a measured one from the Crystallography Open Database"}, "ground_state": {"method": "r²SCAN+U+rVV10", "program": "dft", "energy_above_hull_meV_per_atom": 0, "magnetic_order": "antiferromagnetic"}, "notes_on_the_results": {"notes": ["The anisotropy is not settled, since the spins' response to spin–orbit coupling comes out unstable. An unstable response may be the method's fault, or the calculated collinear order may be no minimum.", "The remaining notes are on the crystal's structure and ground state.", "The crystal's relaxation began in space group Pnn2 with 22 atoms in the primitive cell, and ended within 0.03 Å of the higher symmetry of space group Pnnm."]}, "run_times": {"this_calculation": ["r²SCAN single point with force-theorem magnetic anisotropy, stopped by an error, 3 runs (44 atoms, 8 k-points, spin-polarised): 9.8 to 15 min each on 16 vCPUs (AMD EPYC), summing to 37 min."]}}